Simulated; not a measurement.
{"formula": "Cu2CoSnSe4", "space_group": "I-42m", "property": "piezoelectric response", "method": {"name": "r²SCAN, from the Berry phases and stresses of strained cells, the Born charges and the vibrations at Γ, at 0 K, with those charges from Berry phases, and with the electronic permittivity in PBEsol+U (U = 3.32 eV on Co), in its magnetic order and averaged over that order's domains", "program": "dft", "known_error": "In our tests of r²SCAN on three crystals like wurtzite, d₃₃ was 2 to 20% from the measured one, and a soft crystal's coefficients, or those whose electrons' and atoms' parts largely cancel, can be much further off; none of those tests was on a magnet."}, "notes": ["The coefficients are the independent ones of one structural domain, in Voigt's notation, with x along a and y in the plane of a and b. e is for a held strain, and d for a free crystal.", "The values leave out spin–orbit coupling.", "The remaining notes are on the crystal's structure and ground state.", "r²SCAN can choose the wrong magnetic order, or give one to a crystal that really has none."], "caution": "Some of these results are doubtful; see the notes after them.", "structure": {"cell": {"a": 5.667, "c": 11.283}, "sites": [["Cu", "4d", 0, 0.5, 0.25], ["Co", "2a", 0, 0, 0], ["Sn", "2b", 0, 0, 0.5], ["Se", "8i", 0.2359, 0.2359, 0.1328]], "relaxed_in": "r²SCAN", "starting_structure": "a measured one from the Crystallography Open Database"}, "values": {"largest_longitudinal_e_C_per_m2": null, "largest_longitudinal_d_pC_per_N": null, "largest_shear_d_pC_per_N": null, "size_of_hydrostatic_d_pC_per_N": null, "largest_longitudinal_g_mV_m_per_N": null, "largest_thickness_coupling_k2_percent": null, "largest_shear_thickness_coupling_k2_percent": null, "largest_clamped_film_e31f_C_per_m2": null, "largest_harvesting_figure_GPa": null, "e_C_per_m2": null, "d_pC_per_N": null}, "ground_state": {"method": "r²SCAN", "program": "dft", "energy_above_hull_meV_per_atom": 0, "magnetic_order": "antiferromagnetic"}, "notes_on_the_results": {"notes": ["Perturbation theory here doesn't take r²SCAN with spin, so the electronic permittivity, on which k² and g rest in part, is PBEsol+U's. HSE06 gave no electronic permittivity. The response to a field didn't converge with the k-points of our usual mesh, and no finer one was run. So PBEsol stood in for HSE06, with a U of 3.32 eV on Co. In our tests PBEsol+U's value was 8 to 34% above HSE06's in seven magnets, and 81% in one with a narrow gap, so it doesn't compare well with another crystal's in HSE06.", "The numbers that follow are only as calculated, and are too unsure to count as results. In PBEsol+U the gap is only 0.07 eV, under our limit of 0.1 eV, below which the response to a field may not be converged. The response to a field didn't converge with the k-points. The DFT code puts the error of ε∞ at 1.8.", "Piezoelectric stress coefficients, with x along a and y in the plane of a and b: e₁₄ = −0.15 and e₃₆ = −0.06 C/m². Strain coefficients, for a free crystal, as calculated but too unsure to count: d₁₄ = −4.1 and d₃₆ = −1.6 pC/N.", "Elastic constants, with the atoms free and no field: C₁₁ = 87.3, C₁₂ = 56.2, C₁₃ = 53.2, C₃₃ = 86.1, C₄₄ = 36.1 and C₆₆ = 39.5 GPa.", "The longitudinal e is largest in size along (x, y, z) = (0.58, 0.58, 0.58), at −0.14 C/m². Of that, −0.75 comes from the electrons with the atoms held, and +0.61 from the atoms' shifts.", "A plate's most nearly longitudinal thickness vibration has a coupling k² of up to 0.1%, with the plate's normal along (x, y, z) = (0.58, 0.58, 0.58). Along it, the static permittivity with the cell held is 20.3, and the stiffness against stretching is 115 GPa. A shear thickness vibration's k² is up to 0.3%, with the normal along the lattice's [110]. Its motion is along (x, y, z) = (0.00, 0.00, 1.00), with an e of 0.15 C/m² in size and a stiffness at zero field of 36.1 GPa. The static permittivity along that normal is 20.0.", "In a film that its substrate holds in the plane, the transverse coefficient e₃₁,f, which is the charge on its faces for a stretch in the plane, is up to 0.15 C/m² in size, with the film's normal along a. With that normal, e₃₁,f is −0.15 C/m² for a stretch along (x, y, z) = (0.00, 0.71, 0.71), against +0.15 for one across that. Of the −0.15, −0.71 comes from the electrons with the atoms held, and +0.56 from the atoms' shifts, to which the vibration at 220 cm⁻¹ (50% Se and 42% Co, by kinetic energy) gives +0.30. The harvesting figure e₃₁,f²/ε is up to 0.1 GPa, with the normal along a, where the film's relative permittivity is 20.0.", "In size, the largest longitudinal d is 1.9 pC/N, along (x, y, z) = (0.58, 0.58, 0.58). The largest voltage coefficient g of a plate with electrodes on its faces, which is d over the free crystal's permittivity, both along its normal, is 10.5 mV m/N, along (x, y, z) = (0.58, 0.58, 0.57). The largest shear coefficient of any cut is 4.1 pC/N in size, with the field along a, and the shear in the plane normal to the field. The crystal isn't polar, so an equal pressure on all sides gives no polarisation.", "The electrons' and the atoms' parts largely cancel, so e and the figures that follow from it are rough.", "A comparison in PBEsol, with a U of 3.32 eV on Co, on the crystal relaxed again, gave no result. In PBEsol+U the gap is only 0.08 eV, under our limit of 0.1 eV, below which the response to a field may not be converged. That relaxation, and any run in PBEsol with phonons or Berry phases, count in this record's times, but not in its values.", "The remaining notes are on the crystal's structure and ground state.", "Without a U, the gap in r²SCAN of a compound with moments on an open d shell can be several times too narrow."]}, "run_times": {"this_property": ["r²SCAN finite-difference Γ-point phonons with their ground state (16 atoms, 120 k-points, spin-polarised): 55 min on 16 vCPUs (AMD EPYC).", "r²SCAN single point with Berry-phase polarisation, 25 runs (16 atoms, 7×7×7 k-mesh, spin-polarised): 6.5 to 16 min each on 16 vCPUs (AMD EPYC), summing to 5.3 h.", "r²SCAN single point with Berry-phase polarisation, 9 runs (16 atoms, 8×8×8 k-mesh, spin-polarised): 8.1 to 17 min each on 32 vCPUs, summing to 1.9 h.", "HSE06 single point (16 atoms, 24 k-points, spin-polarised): 1.8 min on 16 vCPUs (AMD EPYC).", "HSE06 DFPT permittivity and Born charges with their ground state (16 atoms, 24 k-points, spin-polarised): 1.7 h on 32 vCPUs (AMD EPYC).", "PBEsol+U single point, 6 runs (16 atoms, spin-polarised): from 11 s (25 k-points, light settings) to 24 s (30 k-points) on 4 vCPUs (AMD EPYC), summing to 1.7 min.", "PBEsol+U single point, 2 runs (16 atoms, 288 k-points, spin-polarised): 32 to 34 s each on 16 vCPUs (AMD EPYC).", "PBEsol+U search for the lowest filling of the orbitals, 3 runs (16 atoms, spin-polarised, light settings): from 10 s to 66 s (both of those: 15 k-points) on 4 vCPUs (AMD EPYC), summing to 95 s.", "PBEsol+U single point with band energies, 4 runs (16 atoms, 288 k-points, spin-polarised): from 51 s (bands at 21 k-points) to 1.7 min (bands at 184 k-points) on 16 vCPUs (AMD EPYC), summing to 5.0 min.", "PBEsol+U DFPT permittivity and Born charges with their ground state, 2 runs (16 atoms, spin-polarised): 46 min (120 k-points) and 5.8 h (480 k-points) on 32 vCPUs (Intel Xeon).", "PBEsol+U relaxation (16 atoms, 120 k-points, spin-polarised, 5 steps): 43 s on 16 vCPUs (AMD EPYC).", "Together these used 429 vCPU-hours."]}}